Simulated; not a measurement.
{"formula": "Cs2BaCu2F7", "space_group": "I4/mmm", "property": "band gap", "method": {"name": "HSE06, without phonons or spin–orbit coupling", "program": "dft", "known_error": "In our tests on 44 magnetic insulators of 3d metals, HSE06 missed the measured gap, mostly an edge of absorption, by 0.7 eV on average, and was usually too wide."}, "notes": ["Whether the gap is direct is judged in the zone of the magnetic cell, which is twice as large as the crystal's primitive cell and folds its bands.", "The remaining notes are on the crystal's structure and ground state.", "r²SCAN can choose the wrong magnetic order, or give one to a crystal that really has none."], "caution": "The crystal's structure or ground state is in some doubt; see the notes after the results.", "structure": {"cell": {"a": 4.305, "c": 22.132}, "sites": [["Cs", "4e", 0, 0, 0.1814], ["Ba", "2a", 0, 0, 0], ["Cu", "4e", 0, 0, 0.4089], ["F", "2b", 0, 0, 0.5], ["F", "4e", 0, 0, 0.3193], ["F", "8g", 0, 0.5, 0.0797]], "relaxed_in": "r²SCAN", "starting_structure": "a calculated one from the Alexandria database"}, "values": {"band_gap_eV": 0.56, "gap_type": "indirect", "least_direct_gap_eV": 0.66, "sizes_of_the_largest_moments_within_atomic_spheres_μB": {"Cu": 0.42}}, "ground_state": {"method": "r²SCAN", "program": "dft", "energy_above_hull_meV_per_atom": 57, "band_gap_eV": 0.24, "magnetic_order": "antiferromagnetic", "kind_of_order_is_decided_in_this_method": false}, "notes_on_the_results": {"notes": ["The remaining notes are on the crystal's structure and ground state.", "The magnetic order is undecided, since the lowest states are too close to rank with confidence.", "The gap depends on the order: in r²SCAN and on the same k-points, another state, with a net moment of 1.0 μB per formula unit, has no gap.", "In its magnetic order, a distortion strains the crystal by up to 0.6%, which is averaged out in the structure that is given."]}, "run_times": {"this_property": ["HSE06 single point with band energies, 3 runs (24 atoms, 25 k-points, bands at 5 k-points, spin-polarised): 2.0 to 3.3 min each on 16 vCPUs (Intel Xeon), summing to 7.7 min.", "PBEsol+U single point, 2 runs (24 atoms, 10 k-points, spin-polarised): 16 to 17 s each on 4 vCPUs (Intel Xeon).", "PBEsol+U search for the lowest filling of the orbitals (24 atoms, 10 k-points, spin-polarised, light settings): 31 s on 4 vCPUs (Intel Xeon).", "Together these used 2.1 vCPU-hours."]}}